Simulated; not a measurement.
{"formula": "LaAg4Sn", "space_group": "F-43m", "property": "Mössbauer parameters", "of": {"nucleus": "119Sn"}, "method": {"name": "r²SCAN", "program": "dft", "known_error": "In our tests its isomer shifts missed 27 measured ones by 0.12 mm/s on average, and its splittings were typically a quarter off, and too large for tin(II)."}, "notes": ["The parameters are for atoms at rest. Velocities are for the γ ray of 23.87 keV.", "The isomer shift is against CaSnO₃ or SnO₂, from the density at the nucleus by a straight line that is fitted to the measured shifts of 27 sites. How well it ranks similar crystals hasn't been tested.", "The values leave out spin–orbit coupling."], "structure": {"cell": {"a": 8.026}, "sites": [["La", "4a", 0, 0, 0], ["Ag", "16e", 0.6249, 0.6249, 0.6249], ["Sn", "4c", 0.25, 0.25, 0.25]], "relaxed_in": "r²SCAN", "starting_structure": "a calculated one from the Alexandria database"}, "values": {"sites": {"Sn": {"isomer_shift_mm_per_s": 2.39, "quadrupole_splitting_mm_per_s": 0}}}, "ground_state": {"method": "r²SCAN", "program": "dft", "energy_above_hull_meV_per_atom": 133, "magnetic_order": "none"}, "notes_on_the_results": {"notes": ["By Löwdin's projections, Sn's valence shell holds 1.63 s and 3.15 p electrons. These counts move charge from anions to cations, so they compare only between sites with like neighbours, and to about 0.03 electron. In a few test crystals an s electron was worth about +3.6 mm/s of shift, and a p electron −0.4."]}, "run_times": {"this_property": ["r²SCAN single point with electric field gradients, 2 runs (6 atoms): 19 s (11×11×11 k-mesh) and 32 s (15×15×15 k-mesh) on 4 vCPUs (AMD EPYC).", "r²SCAN single point (6 atoms, 9×9×9 k-mesh): 11 s on 4 vCPUs (AMD EPYC).", "Together these used 4.1 vCPU-minutes."]}}